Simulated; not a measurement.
{"formula": "NaV3(PO4)3", "space_group": "Ima2", "property": "altermagnetism and spin splitting", "method": {"name": "r²SCAN+U (U = 1 eV on V)", "program": "dft", "known_error": "Its classing of a given order agreed with a second analysis for all 137 antiferromagnets in our tests, and r²SCAN overstated the largest splitting by 40% in the one metal that we set against photoemission (Yang et al., arXiv:2405.12575)."}, "notes": ["These values belong to the calculated collinear order, which may well not be the real one, and another order would have others.", "In the calculated order, spins are opposed in all of the V2–V2 pairs at 3.08 Å and in half of the V1–V2 pairs at 3.56 Å. An element's sites are numbered as they come in the structure. The real crystal's pattern can be another.", "The remaining notes are on the crystal's structure and ground state.", "In our tests on oxides, the gap in r²SCAN with a U missed measured ones by 0.5 eV on average, and was about as often too wide as too narrow.", "r²SCAN+U can choose the wrong magnetic order, or give one to a crystal that really has none.", "With a U, an order of the d orbitals can distort a crystal far more than it really does."], "values": {"is_altermagnet": true, "largest_spin_moment_within_a_sphere_μB": 1.85, "wave_type": "d", "mean_splitting_in_the_top_1_eV_of_filled_states_eV": 0.003, "mean_splitting_in_the_bottom_1_eV_of_empty_states_eV": 0.009, "largest_splitting_in_those_filled_states_eV": 0.025, "is_clearly_below_other_sorts_of_order": false, "best_other_order_less_best_altermagnet_meV_per_magnetic_atom": 0.6}, "structure": {"cell": {"a": 13.248, "b": 6.438, "c": 10.543}, "sites": [["Na", "4b", 0.25, 0.1025, 0], ["V", "4a", 0, 0, 0.4838], ["V", "8c", 0.1336, 0.7455, 0.7314], ["P", "4b", 0.25, 0.5814, 0.9818], ["P", "8c", 0.0726, 0.2473, 0.7342], ["O", "4b", 0.25, 0.7227, 0.8604], ["O", "4b", 0.25, 0.736, 0.0957], ["O", "8c", 0.0048, 0.7097, 0.8443], ["O", "8c", 0.0081, 0.707, 0.1251], ["O", "8c", 0.1353, 0.0586, 0.7644], ["O", "8c", 0.135, 0.0649, 0.1973], ["O", "8c", 0.1553, 0.0512, 0.4834]], "relaxed_in": "r²SCAN+U (U = 1 eV on V)", "starting_structure": "a measured one from the Crystallography Open Database"}, "ground_state": {"method": "r²SCAN+U", "program": "dft", "energy_above_hull_meV_per_atom": 0, "magnetic_order": "antiferromagnetic"}, "notes_on_the_results": {"notes": ["It is an altermagnet, of d-wave type. No translation or inversion takes one spin's atoms to the other's, but a mirror does. So the two spins' bands are split, with a sign that changes across two surfaces through Γ. Of the orders that were searched, the best that isn't an altermagnet lies within 4 meV per V of it, which is too close to rank. An order that alternates from cell to cell is no altermagnet. For each of the 4 distinct ways to double the cell, the one that is most like this order was also run, with no atom moved from this order's own relaxed structure. The lowest of those, which alternates across the (101) planes, lies 13 meV per V higher. The energy that is given for the best other order counts the lowest of the doubled cells too.", "The splittings leave out spin–orbit coupling, and are between each band and the same band of the other spin at its k-point. A mean splitting is over a mesh of 251 k-points that is skewed to keep off the planes where symmetry allows no splitting. The largest splitting found in the top 1 eV of the filled states is 0.025 eV, between −0.94 and −0.91 eV from the valence top, at the zone-boundary point k = (0.5, 0.5, 0). Bands are paired in order of energy, which understates a splitting where they cross. Here k is in the reciprocal axes of the conventional cell.", "Its class and wave type belong to the distorted crystal, and can be others in space group Imma, with which the relaxation began.", "The remaining notes are on the crystal's structure and ground state.", "The crystal's relaxation began in space group Imma with 38 atoms in the primitive cell, and didn't keep that symmetry.", "Against the structure on which the magnetic orders were first compared, the lowest one's relaxation shifts atoms by up to 0.18 Å."]}, "run_times": {"this_property": ["r²SCAN+U single point with band energies (38 atoms, 256 k-points, bands at 125 k-points, spin-polarised): 4.0 min on 16 vCPUs (AMD EPYC).", "r²SCAN+U single point, 5 runs (spin-polarised): from 67 s (38 atoms, 128 k-points) to 5.8 min (76 atoms, 64 k-points) on 16 vCPUs (AMD EPYC), summing to 19 min.", "Together these used 6.2 vCPU-hours."]}}